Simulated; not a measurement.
{"formula": "CaFeTeO6", "space_group": "P-31c", "property": "refractive index and optical absorption", "method": {"name": "r²SCAN+U by independent particles, moved to HSE06's gap, without excitons, local fields, phonons or spin–orbit coupling", "program": "dft", "known_error": "We have no test on magnets, and in our tests on 54 other crystals with direct gaps over 1.2 eV, it missed the refractive index measured below the gap by 3% on average."}, "notes": ["HSE06 can hold up moments and open a false gap in a compound that is really a metal, as many with one d electron or a mixed valence are.", "The onsets share the error of HSE06's gap. In our tests on 44 magnetic insulators of 3d metals, HSE06 missed the measured gap, mostly an edge of absorption, by 0.7 eV on average, and was usually too wide.", "The remaining notes are on the crystal's structure and ground state.", "In our tests on oxides, the gap in r²SCAN with a U missed measured ones by 0.5 eV on average, and was about as often too wide as too narrow.", "r²SCAN+U can choose the wrong magnetic order, or give one to a crystal that really has none."], "caution": "Some of these results are doubtful; see the notes after them.", "values": {"refractive_index_at_long_wavelengths": 2.18, "electronic_permittivity": 4.75, "refractive_index_at_589_nm": 2.01, "refractive_index_at_589_nm_by_polarisation": {"across c": 2.04, "along c": 2.03}, "birefringence_at_long_wavelengths": 0.443, "birefringence_at_589_nm": 1.816, "abbe_number": null, "onset_of_direct_absorption_at_1_per_μm_eV": 1.75, "onset_above_band_gap_eV": 0.13, "onset_of_direct_absorption_at_10_per_μm_eV": 2.0, "direct_absorption_at_589_nm_per_μm": 11, "efficiency_of_an_ideal_solar_cell_0.5_μm_thick_by_direct_absorption_percent": 20.8}, "structure": {"cell": {"a": 5.108, "c": 10.097}, "sites": [["Ca", "2b", 0, 0, 0], ["Fe", "2c", "1/3", "2/3", 0.25], ["Te", "2d", "2/3", "1/3", 0.25], ["O", "12i", -0.0032, 0.3707, 0.1438]], "relaxed_in": "r²SCAN+U (U = 2.5 eV on Fe)", "starting_structure": "a calculated one from the Alexandria database"}, "ground_state": {"method": "r²SCAN+U", "program": "dft", "energy_above_hull_meV_per_atom": 34, "magnetic_order": "ferromagnetic", "kind_of_order_is_decided_in_this_method": false}, "notes_on_the_results": {"notes": ["Every transition is moved up by 1.17 eV, which makes the least direct gap 1.75 eV, as in HSE06. The band gap in HSE06 is 1.62 eV, and without phonons nothing is absorbed between the two.", "The transition across r²SCAN+U's least direct gap, at M, is weak: its Kane energy 2|p|²/m is 0.13 eV, as a mean over polarisations (0.19 across c and 0.01 along c). No transition at that point up to 3.0 eV higher has a mean Kane energy of 1 eV.", "Some polarisation reaches 1 per μm at 1.75 eV, and at 2.01 eV all of them do, a spread of 0.26 eV. By axis, it is first reached at 1.75 eV across c and 2.00 eV along c.", "Up to 9 eV, the mean ε₂, smoothed by 0.1 eV, has 6 peaks, of which the lowest in energy and the most prominent are 2.2 at 2.0 eV, 2.9 at 3.0 eV, 4.4 at 5.3 eV and 2.9 at 7.5 eV.", "Light of 589 nm lies above the direct gap, so the index there is the real part of a complex one, which we haven't tested and which can change fast with the wavelength. The mean index doesn't rise from 656 nm to 486, where it is 2.57 and 2.40, so it has no Abbe number.", "Sunlight (AM1.5G) offers 24.8 mA/cm² above the band gap of 1.62 eV, of which a film 500 nm thick on a mirror, with no reflection at its front, absorbs 17.2 by direct transitions. With only the radiative loss of a perfect absorber with that gap, a film's efficiency would be 20.8%. That is as uncertain as the absorption near the edge.", "The shift exceeds the gap that it corrects, so the strength of the absorption near the edge is uncertain. Where that absorption is strong, the index is uncertain too, even at long wavelengths. In a magnet one shift for all transitions is crude, and those within an ion's own shell, which colour many such crystals, are missing. Its magnetic order, with its orbitals, has less symmetry than the given structure, and so adds to any difference between polarisations. Domains, or warmth, would average that part out. If p, d or f levels of Te form a band edge, spin–orbit coupling mixes them, which can brighten a weak or forbidden transition, though not one that parity forbids, and can shrink the spread between polarisations.", "The order of its spins splits polarisations that the given structure makes alike, so the spread of the onsets is unsure, and the birefringence may owe something to that order.", "The remaining notes are on the crystal's structure and ground state.", "The magnetic order is undecided, since the lowest states are too close to rank with confidence.", "The gap depends on the order: in r²SCAN+U and on the same k-points, another state, with opposed spins and no net moment, has a gap that is 0.14 eV wider.", "A distortion to a lower symmetry strains the crystal by up to 2.5% and shifts atoms by up to 0.07 Å, which is averaged out in the structure that is given."]}, "run_times": {"this_property": ["HSE06 single point with band energies (18 atoms, 30 k-points, bands at 5 k-points, spin-polarised): 44 s on 16 vCPUs (AMD EPYC).", "r²SCAN+U single point with independent-particle optics (18 atoms, 192 k-points, 48-point k-mesh for the optics, 153 bands, k·p interpolation between the k-points, spin-polarised): 38 s on 16 vCPUs (AMD EPYC).", "r²SCAN+U single point with independent-particle optics (18 atoms, 192 k-points, 1 k-point for the optics, 44 empty bands, spin-polarised): 55 s on 16 vCPUs (AMD EPYC).", "Together these used 37 vCPU-minutes."]}}